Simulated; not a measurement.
{"formula": "NaReH2Cl8", "space_group": "P-1", "property": "orbital make-up of the electronic states", "method": {"name": "r²SCAN+rVV10, with Löwdin's projections of the states", "program": "our DFT code", "known_error": "In our tests on 61 crystals, our DFT code and VASP agreed within 0.05 eV on a centre and 1 point on a share nine times in ten, but another choice of orbitals often changes a share by 10 to 60% of itself, and typically moves a centre by 0.1 eV, or by 0.3 for an early metal's d and 0.7 for a metal's p."}, "notes": ["Our DFT code projects the states on free atoms' orbitals, made orthogonal by Löwdin's method, and our own script averages over energy, so counts and shares are approximate.", "A shell's centre is the mean energy of the middle 80% of its filled states, over all its element's atoms, and its marks are the means around their 10% and 90% points. Its count includes its share of the bonds, so a formally empty shell has one too.", "Energies are from the valence-band top, and states are counted down to −12 eV, or −17 for Cl 3p. A shell may have gaps between its marks, so its centre is a mean and needn't be a level. Weight in a distant band can pull a mark far out, and the centre too.", "The shares of the highest filled and the lowest empty state are means over any states that are degenerate with them. Those within 0.3 eV can differ, since a flatter band nearby can outweigh that state.", "The rest of the states lies in shells that aren't named, such as most elements' outer s, or in no orbital, as between the atoms. Most metals' empty p shells aren't projected on, so their neighbours' counts and shares take in part of that weight.", "These states are calculated without spin–orbit coupling, which would split Re 5d.", "The remaining notes are on the crystal's structure and ground state.", "The crystal's structure is within 0.1 Å of space group C2/m.", "Without a U, the gap in r²SCAN+rVV10 of a compound with moments on an open d shell can be several times too narrow.", "The magnetic orders were compared without spin–orbit coupling, which is strong on Re, and can change which is lowest.", "r²SCAN+rVV10 can choose the wrong magnetic order, or give one to a crystal that really has none."], "caution": "The crystal's structure or ground state is in some doubt; see the notes after the results.", "values": {"filled_shells": {"Re 5d": {"electrons_per_atom": 4.8, "centre_eV": -3.81, "lower_mark_eV": -5.2, "upper_mark_eV": -0.2}, "H 1s": {"electrons_per_atom": 0.4, "centre_eV": -6.06, "lower_mark_eV": -6.2, "upper_mark_eV": -5.6}, "Cl 3p": {"electrons_per_atom": 5.3, "centre_eV": -2.78, "lower_mark_eV": -5.3, "upper_mark_eV": -1.4}}, "shares_within_0.3_eV_of_the_valence_band_top_percent": {"Re 5d": 51, "Cl 3p": 47, "the rest": 2}, "shares_within_0.3_eV_of_the_conduction_band_bottom_percent": {"Re 5d": 52, "Cl 3p": 46, "the rest": 1}, "shares_of_the_highest_filled_state_percent": {"Cl 3p": 50, "Re 5d": 48, "the rest": 1}, "shares_of_the_lowest_empty_state_percent": {"Re 5d": 54, "Cl 3p": 44, "the rest": 2}}, "structure": {"cell": {"a": 6.053, "b": 6.068, "c": 7.676, "alpha": 88.72, "beta": 87.92, "gamma": 73.86}, "sites": [["Na", "1a", 0, 0, 0], ["Re", "1b", 0, 0, 0.5], ["H", "2i", 0.2815, 0.2878, 0.1867], ["Cl", "2i", 0.2328, 0.7753, 0.2872], ["Cl", "2i", 0.2368, 0.2373, 0.4946], ["Cl", "2i", 0.2255, 0.769, 0.7125], ["Cl", "2i", 0.2898, 0.2903, 0.0174]], "relaxed_in": "r²SCAN+rVV10", "starting_structure": "a calculated one from the Alexandria database"}, "ground_state": {"method": "r²SCAN+rVV10", "program": "our DFT code", "energy_above_hull_meV_per_atom": 10, "magnetic_order": "antiferromagnetic", "kind_of_order_is_decided_in_this_method": false}, "notes_on_the_results": {"notes": ["The remaining notes are on the crystal's structure and ground state.", "The crystal's relaxation moved far from the starting structure.", "The magnetic order is undecided, since the lowest states are too close to rank with confidence."]}, "run_times": {"this_property": ["Our DFT code, r²SCAN+rVV10 single point with density of states (24 atoms, 75 k-points, 400-point k-mesh for the density of states, spin-polarised): 2.2 min on 16 vCPUs (Intel Xeon)."]}}